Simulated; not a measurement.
{"formula": "CsCuZrS3", "space_group": "Cmcm", "property": "band gap", "method": {"name": "HSE06, without phonons or spin–orbit coupling, but for the values that name the coupling", "program": "dft", "known_error": "In our tests on nine compounds of Cu with an early transition metal, HSE06 was usually too wide, by 0.3 eV on average, and in two such oxides of Ag it was within 0.25."}, "values": {"band_gap_eV": 1.52, "gap_type": "direct", "valence_top_at": "Γ", "conduction_bottom_at": "Γ", "least_direct_gap_eV": 1.52, "band_gap_with_spin_orbit_eV": 1.52}, "measured": ["Measured: band gap 1.42 eV (diffuse reflectance)."], "structure": {"cell": {"a": 3.786, "b": 15.514, "c": 9.86}, "sites": [["Cs", "4c", 0, 0.258, 0.25], ["Cu", "4c", 0, 0.5338, 0.25], ["Zr", "4a", 0, 0, 0], ["S", "4c", 0, 0.9459, 0.25], ["S", "8f", 0, 0.3901, 0.5521]], "relaxed_in": "r²SCAN", "starting_structure": "a calculated one from the Alexandria database"}, "ground_state": {"method": "r²SCAN", "program": "dft", "energy_above_hull_meV_per_atom": 0, "band_gap_eV": 0.87, "magnetic_order": "none"}, "notes_on_the_results": {"notes": ["Spin–orbit coupling doesn't change the gap in r²SCAN on this structure, and so is taken not to change HSE06's."]}, "run_times": {"this_property": ["HSE06 single point with band energies (12 atoms, 81 k-points, bands at 5 k-points): 31 s on 16 vCPUs (AMD EPYC).", "r²SCAN+SOC single point with band energies (12 atoms, 81 k-points, with a search for the band edges over many further k-points): 13 s on 16 vCPUs (AMD EPYC).", "Together these used 12 vCPU-minutes.", "Of these, the runs added for a study of the band edges with spin–orbit coupling (methods run: r²SCAN+SOC) used 3.5 vCPU-minutes.", "A calculation may also rest on runs that weren't added for it."]}}